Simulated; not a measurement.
{"formula": "YbCdSn", "space_group": "P-62m", "property": "Bader charges", "method": {"name": "r²SCAN, with Bader's analysis of the density", "program": "our DFT code", "known_error": "In our tests on over 100 crystals, our DFT code's and VASP's mean charges of an element differed by 0.01 e in the median, and by about 0.3 e at most, in perchlorates, where our DFT code's match a calculation with all the electrons."}, "notes": ["Sites are numbered by element in the order of the structure's list, and are given only where an element's atoms differ by 0.05 e or more.", "A Bader charge is not an oxidation state: in a salt it's usually smaller, and in an alloy it also counts how the atoms share the space.", "Our own script averages the atoms' charges, and gives any maximum of the density on a bond between two like atoms of a non-metal or metalloid to those atoms.", "Electrons between the atoms, as in an electride, count as an atom's unless the density has a maximum there.", "The values leave out spin–orbit coupling.", "The remaining notes are on the crystal's structure and ground state.", "r²SCAN binds trivalent Yb too weakly, by about 0.6 eV for each Yb atom beyond its usual error, and divalent YbCl₂ by 0.4, in our tests against measurement. It also puts Yb's filled 4f levels too high, which narrows the gap of a compound of divalent Yb or closes it."], "caution": "The crystal's structure or ground state is in some doubt; see the notes after the results.", "structure": {"cell": {"a": 7.598, "c": 4.629}, "sites": [["Yb", "3f", 0.4238, 0, 0], ["Cd", "3g", 0.7497, 0, 0.5], ["Sn", "1a", 0, 0, 0], ["Sn", "2d", "1/3", "2/3", 0.5]], "relaxed_in": "r²SCAN", "starting_structure": "a calculated one from the Materials Project"}, "values": {"mean_charges_e": {"Yb": 1.33, "Cd": -0.17, "Sn": -1.15}, "charges_of_unlike_sites_e": {"Sn1": -0.9, "Sn2": -1.28}, "mean_basin_volumes_Å3": {"Yb": 18.8, "Cd": 24.5, "Sn": 33.8}}, "ground_state": {"method": "r²SCAN", "program": "our DFT code", "energy_above_hull_meV_per_atom": 0, "magnetic_order": "none"}, "notes_on_the_results": {"notes": ["The remaining notes are on the crystal's structure and ground state.", "The ground state's bands, in r²SCAN, touch or overlap only slightly, and that functional can close a real gap.", "Spin–orbit coupling takes the ground state's density of states at the Fermi level from 0.17 to 0.51 per eV per atom. So large a change may come from a sharp peak, and is then unreliable."]}, "run_times": {"this_property": ["Our DFT code, r²SCAN single point with Bader charges (9 atoms, 539 k-points): 60 s on 4 vCPUs (AMD EPYC)."]}}